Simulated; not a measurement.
{"formula": "AgSe3I", "space_group": "Pmna", "property": "phonon spectrum", "method": {"name": "harmonic phonons by finite displacements in r²SCAN+rVV10", "program": "The DFT code for the forces and phonopy 4.13 for the interpolation, with our own scripts for the force constants and sums", "known_error": "In our tests of r²SCAN on insulators without moments, the highest optical frequency at Γ, without any longitudinal shift, was typically 1.3% from the measured one (91 crystals) and the entropy at 298 K 1.2% (62), with nine in ten within about 6 and 4%, but one soft polar mode was 30% too low."}, "notes": ["The force constants are from frozen waves at 8 distinct wavevectors, on a superlattice that is at least 9 Å across.", "The LO–TO splitting is from Born charges and ε∞ found by perturbation theory with r²SCAN.", "On a superlattice under 10 Å across the displacements may be off by 5% or more, since it has few of the long waves on which they rest.", "The sums over the modes are given whether or not the crystal survives to each temperature, and leave out anharmonicity and thermal expansion.", "An instability between the calculated wavevectors could be missed, as could a weak one to a uniform strain.", "The Debye temperature is that of a Debye spectrum with the same mean frequency, and can lie far from the usual one, which rests on the sound waves.", "The dispersion's lines are in the reciprocal axes of the conventional cell, and run from Γ up to the wave that doubles the primitive cell. A point with * is interpolated, which is least sure for the lowest branches, and can make a real mode imaginary. At ζ = 0 the longitudinal modes have their shift for that direction. On a superlattice under 10 Å across, a low mode with * can be off by half or more, as one was in our test of HfVGe.", "Wavevectors q are in the reciprocal axes of the conventional cell.", "The values leave out spin–orbit coupling.", "The remaining notes are on the crystal's structure and ground state.", "r²SCAN+rVV10 puts Cu's and Ag's filled d levels too high, so such a compound's gap is typically 0.6 to 1.1 eV too narrow, and can close."], "structure": {"cell": {"a": 14.941, "b": 4.618, "c": 8.26}, "sites": [["Ag", "4g", 0.25, 0.3061, 0.25], ["Se", "4h", 0, 0.3992, 0.2376], ["Se", "8i", 0.1194, 0.3698, 0.6263], ["I", "4e", 0.162, 0, 0]], "relaxed_in": "r²SCAN+rVV10", "starting_structure": "a calculated one from the Materials Project"}, "values": {"has_imaginary_modes": false, "highest_frequency_cm-1": 267, "optical_frequencies_at_gamma_cm-1": [25, 26, 27, 29, 36, 39, 39, 40, 43, 43, 48, 51, 53, 56, 59, 59, 60, 62, 65, 68, 71, 74, 76, 78, 83, 87, 87, 102, 102, 105, 106, 107, 112, 114, 116, 124, 128, 132, 136, 140, 142, 163, 166, 170, 171, 209, 211, 228, 229, 239, 239, 239, 242, 257, 259, 264, 266], "frequencies_at_zone_boundary_cm-1": {"q = (1/2, 0, 0)": [12, 12, 18, 18, 29, 29, 32, 32, 37, 37, 43, 43, 48, 48, 48, 48, 57, 57, 60, 60, 60, 60, 70, 70, 77, 77, 80, 80, 87, 87, 104, 104, 104, 104, 111, 111, 116, 116, 125, 125, 136, 136, 140, 140, 164, 164, 170, 170, 210, 210, 228, 228, 239, 239, 241, 241, 258, 258, 265, 265], "q = (0, 1/2, 0)": [24, 29, 30, 32, 32, 33, 36, 38, 38, 38, 45, 47, 48, 50, 52, 55, 57, 58, 59, 61, 62, 64, 70, 72, 77, 77, 77, 79, 85, 86, 98, 102, 103, 104, 104, 106, 116, 117, 125, 127, 132, 136, 138, 140, 160, 163, 171, 174, 210, 210, 229, 230, 239, 239, 242, 243, 257, 259, 263, 267], "q = (1/2, 0, 1/2)": [26, 26, 27, 27, 29, 29, 33, 33, 37, 37, 46, 46, 47, 47, 53, 53, 57, 57, 59, 59, 66, 66, 68, 68, 79, 79, 81, 81, 90, 90, 95, 95, 102, 102, 108, 108, 123, 123, 125, 125, 135, 135, 140, 140, 164, 164, 172, 172, 211, 211, 229, 229, 239, 239, 240, 240, 259, 259, 263, 263], "q = (0, 0, 1/2)": [26, 26, 28, 28, 31, 31, 36, 36, 38, 38, 42, 42, 46, 46, 51, 51, 54, 54, 60, 60, 64, 64, 75, 75, 76, 76, 82, 82, 92, 92, 93, 93, 102, 102, 108, 108, 122, 122, 127, 127, 133, 133, 142, 142, 164, 164, 172, 172, 211, 211, 229, 229, 239, 239, 241, 241, 259, 259, 264, 264], "q = (1/2, 1/2, 1/2)": [28, 28, 30, 30, 31, 31, 33, 33, 34, 34, 40, 40, 49, 49, 53, 53, 59, 59, 62, 62, 63, 63, 70, 70, 75, 75, 78, 78, 90, 90, 95, 95, 101, 101, 104, 104, 123, 123, 125, 125, 135, 135, 138, 138, 161, 161, 173, 173, 209, 209, 231, 231, 241, 241, 243, 243, 259, 259, 264, 264], "q = (0, 1/2, 1/2)": [28, 28, 30, 30, 30, 30, 34, 34, 34, 34, 39, 39, 48, 48, 53, 53, 59, 59, 62, 62, 63, 63, 71, 71, 74, 74, 78, 78, 90, 90, 95, 95, 101, 101, 104, 104, 122, 122, 126, 126, 133, 133, 139, 139, 161, 161, 173, 173, 209, 209, 232, 232, 239, 239, 244, 244, 259, 259, 264, 264], "q = (1/2, 1/2, 0)": [29, 29, 32, 32, 32, 32, 37, 37, 39, 39, 41, 41, 49, 49, 55, 55, 58, 58, 62, 62, 63, 63, 69, 69, 76, 76, 79, 79, 86, 86, 101, 101, 103, 103, 104, 104, 117, 117, 125, 125, 136, 136, 137, 137, 162, 162, 173, 173, 210, 210, 229, 229, 241, 241, 241, 241, 258, 258, 265, 265]}, "dispersion_cm-1": {"(ζ, 0, 0)": {"ζ = 0": [0, 0, 0, 25, 26, 27, 29, 36, 39, 39, 40, 43, 48, 48, 51, 53, 56, 59, 59, 60, 62, 65, 68, 71, 74, 76, 78, 83, 87, 87, 102, 102, 106, 107, 110, 112, 114, 116, 124, 128, 132, 136, 140, 143, 163, 166, 170, 171, 209, 211, 228, 229, 239, 239, 239, 242, 257, 259, 264, 266], "ζ = 1/4*": [7, 9, 16, 20, 23, 31, 31, 36, 36, 38, 42, 43, 47, 47, 50, 51, 56, 58, 59, 60, 61, 63, 67, 73, 76, 76, 77, 82, 87, 87, 102, 103, 105, 106, 110, 112, 115, 116, 124, 127, 134, 137, 139, 142, 164, 165, 170, 171, 209, 211, 228, 229, 239, 239, 240, 242, 257, 259, 264, 265], "ζ = 1/2": [12, 12, 18, 18, 29, 29, 32, 32, 37, 37, 43, 43, 48, 48, 48, 48, 57, 57, 60, 60, 60, 60, 70, 70, 77, 77, 80, 80, 87, 87, 104, 104, 104, 104, 111, 111, 116, 116, 125, 125, 136, 136, 140, 140, 164, 164, 170, 170, 210, 210, 228, 228, 239, 239, 241, 241, 258, 258, 265, 265]}, "(0, ζ, 0)": {"ζ = 0": [0, 0, 0, 25, 26, 27, 30, 36, 39, 39, 40, 43, 43, 48, 51, 53, 56, 59, 60, 62, 64, 66, 68, 71, 74, 76, 78, 83, 87, 87, 102, 102, 105, 106, 107, 112, 114, 119, 124, 128, 132, 136, 140, 142, 163, 166, 171, 171, 209, 211, 228, 229, 239, 239, 239, 242, 257, 259, 264, 266], "ζ = 1/4*": [20, 22, 27, 28, 30, 32, 35, 36, 36, 39, 41, 43, 44, 49, 52, 52, 55, 57, 61, 63, 64, 66, 70, 72, 74, 76, 78, 83, 85, 86, 100, 103, 103, 105, 106, 109, 115, 118, 125, 127, 132, 136, 137, 143, 161, 163, 172, 173, 210, 210, 228, 229, 239, 239, 241, 242, 258, 258, 263, 266], "ζ = 1/2": [24, 29, 30, 32, 32, 33, 36, 38, 38, 38, 45, 47, 48, 50, 52, 55, 57, 58, 59, 61, 62, 64, 70, 72, 77, 77, 77, 79, 85, 86, 98, 102, 103, 104, 104, 106, 116, 117, 125, 127, 132, 136, 138, 140, 160, 163, 171, 174, 210, 210, 229, 230, 239, 239, 242, 243, 257, 259, 263, 267]}, "(0, 0, ζ)": {"ζ = 0": [0, 0, 0, 25, 26, 28, 29, 36, 39, 39, 40, 43, 43, 48, 51, 53, 59, 59, 60, 62, 62, 65, 68, 71, 74, 76, 78, 83, 87, 87, 102, 102, 105, 106, 109, 112, 114, 116, 124, 132, 136, 136, 140, 142, 163, 166, 170, 171, 209, 211, 228, 229, 239, 239, 239, 242, 257, 259, 264, 266], "ζ = 1/4*": [14, 15, 26, 26, 29, 32, 34, 35, 37, 40, 41, 42, 42, 47, 49, 53, 58, 58, 58, 61, 63, 64, 70, 72, 77, 77, 81, 85, 85, 88, 100, 101, 103, 104, 105, 110, 118, 122, 124, 132, 133, 134, 141, 142, 164, 165, 171, 171, 210, 211, 228, 229, 239, 239, 240, 242, 257, 259, 263, 265], "ζ = 1/2": [26, 26, 28, 28, 31, 31, 36, 36, 38, 38, 42, 42, 46, 46, 51, 51, 54, 54, 60, 60, 64, 64, 75, 75, 76, 76, 82, 82, 92, 92, 93, 93, 102, 102, 108, 108, 122, 122, 127, 127, 133, 133, 142, 142, 164, 164, 172, 172, 211, 211, 229, 229, 239, 239, 241, 241, 259, 259, 264, 264]}}, "density_of_states": {"bin_width_cm-1": 20, "percent_of_modes": [1, 16, 13, 14, 7, 10, 10, 1, 7, 0, 3, 7, 7, 3]}, "mean_frequency_cm-1": 113, "mean_frequency_by_element_cm-1": {"Ag": 72, "Se": 141, "I": 71}, "debye_temperature_of_the_mean_frequency_K": 217, "widest_gap_cm-1": 35, "branch_groups": [{"branches": 44, "range_cm-1": [0, 143], "kinetic_energy_percent": {"Se": 46, "I": 27, "Ag": 27}}, {"branches": 4, "range_cm-1": [160, 174], "kinetic_energy_percent": {"Se": 92}}, {"branches": 2, "range_cm-1": [209, 211], "kinetic_energy_percent": {"Se": 100}}, {"branches": 2, "range_cm-1": [228, 232], "kinetic_energy_percent": {"Se": 100}}, {"branches": 4, "range_cm-1": [239, 244], "kinetic_energy_percent": {"Se": 100}}, {"branches": 4, "range_cm-1": [257, 267], "kinetic_energy_percent": {"Se": 100}}], "zero_point_energy_meV_per_atom": 21.0, "vibrational_free_energy_meV_per_atom": {"50 K": 19, "100 K": 10, "200 K": -21, "298 K": -64, "600 K": -239, "1000 K": -530}, "vibrational_entropy_J_per_K_mol_atoms": {"50 K": 10.6, "100 K": 22.0, "200 K": 36.9, "298 K": 46.4, "600 K": 63.5, "1000 K": 76.2}, "isochoric_heat_capacity_J_per_K_mol_atoms": {"50 K": 13.2, "100 K": 19.5, "200 K": 23.2, "298 K": 24.1, "600 K": 24.7, "1000 K": 24.9}, "isochoric_specific_heat_at_298_K_J_per_g_K": 0.255, "mean_on_site_force_constant_N_per_m": {"Ag": 42, "Se": 122, "I": 48}, "rms_displacement_along_one_axis_at_298_K_Å": {"Ag": 0.189, "Se": 0.149, "I": 0.166}, "rms_displacement_along_one_axis_at_0_K_Å": {"Ag": 0.055, "Se": 0.05, "I": 0.05}, "rms_displacement_by_axis_at_298_K_Å": {"Ag": {"a": 0.167, "b": 0.209, "c": 0.19}, "Se": {"a": 0.137, "b": 0.168, "c": 0.141}, "I": {"a": 0.174, "b": 0.173, "c": 0.15}}}, "ground_state": {"method": "r²SCAN+rVV10", "program": "dft", "energy_above_hull_meV_per_atom": 0, "magnetic_order": "none"}, "notes_on_the_results": {"notes": ["The optical frequencies at Γ are without the shift of the longitudinal modes, which takes none above the highest.", "The zone's boundary is listed only where a wave doubles the cell. The softest mode there has 40% of its kinetic energy on Se, 36% on Ag and 24% on I. Ag moves furthest."]}, "run_times": {"this_property": ["r²SCAN+rVV10 single point (20 atoms, 48 k-points): 49 s on 4 vCPUs (Intel Xeon).", "r²SCAN+rVV10 single point, 77 runs: from 13 s (20 atoms, 48 k-points) to 2.4 min (40 atoms, 24 k-points) on 16 vCPUs, summing to 60 min.", "r²SCAN DFPT permittivity and Born charges with their ground state (20 atoms, 24 k-points, 192-point k-mesh for the density and further k-points of its own for the field's response): 6.7 min on 16 vCPUs (Intel Xeon).", "phonopy, phonon spectrum and thermal properties from given force constants (20 atoms): 5 s on 4 vCPUs (Intel Xeon).", "phonopy, phonon density of states from given force constants (20 atoms): 2 s on 4 vCPUs (Intel Xeon).", "phonopy, phonon dispersion from given force constants (20 atoms): 2 s on 4 vCPUs (Intel Xeon).", "Together these used 18 vCPU-hours."]}}